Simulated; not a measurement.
{"formula": "KNa2BiBr6", "space_group": "R3", "property": "refractive index and optical absorption", "method": {"name": "r²SCAN with spin–orbit coupling, by independent particles, with the shift that would give HSE06's gap without the coupling, and without excitons, local fields or phonons", "program": "dft", "known_error": "In our tests it missed 15 measured gaps of compounds of Tl, Pb or Bi by 0.4 eV on average, mostly too low, and eight refractive indices were 4% too high."}, "notes": ["Each transition is smeared by 0.1 eV, which limits how well an onset is placed.", "The remaining notes are on the crystal's structure and ground state.", "Without spin–orbit coupling, the gap in r²SCAN+rVV10 of a compound of Pb, Bi or Po can be far wider than the real one, as it is in PbTe and Bi₂Te₃.", "With spin–orbit coupling a gap in r²SCAN+rVV10 is usually too narrow, so it needn't be nearer the real one than the gap without."], "values": {"refractive_index_at_long_wavelengths": 1.94, "electronic_permittivity": 3.75, "refractive_index_at_589_nm": 2.05, "refractive_index_at_589_nm_by_polarisation": {"across c": 2.05, "along c": 2.04}, "birefringence_at_long_wavelengths": 0.005, "birefringence_at_589_nm": 0.008, "abbe_number": 9.8, "onset_of_direct_absorption_at_1_per_μm_eV": 3.34, "onset_above_band_gap_eV": 0.02, "onset_of_direct_absorption_at_10_per_μm_eV": 3.36, "direct_absorption_at_589_nm_per_μm": 0, "efficiency_of_an_ideal_solar_cell_0.5_μm_thick_by_direct_absorption_percent": 2.0}, "structure": {"cell": {"a": 7.488, "c": 20.252}, "sites": [["K", "3a", 0, 0, 0], ["Na", "3a", 0, 0, 0.1962], ["Na", "3a", 0, 0, 0.7116], ["Bi", "3a", 0, 0, 0.5185], ["Br", "9b", 0.0064, 0.3456, 0.7789], ["Br", "9b", 0.0685, 0.717, 0.2751]], "relaxed_in": "r²SCAN+rVV10", "starting_structure": "a calculated one from the Alexandria database"}, "ground_state": {"method": "r²SCAN+rVV10", "program": "dft", "energy_above_hull_meV_per_atom": 27, "magnetic_order": "none"}, "notes_on_the_results": {"notes": ["Every transition is moved up by 0.48 eV, which without the coupling would make the least direct gap 4.58 eV, as in HSE06. The coupling narrows r²SCAN's least direct gap by 1.24 eV, to 2.86 eV, which the shift makes 3.34 eV. It narrows r²SCAN's band gap by 1.17 eV, and the same change turns the 4.49 eV in HSE06 into 3.32 eV.", "Up to 10 eV, the mean ε₂, smoothed by 0.1 eV, has 5 peaks, of which the lowest in energy and the most prominent are 4.4 at 3.5 eV, 3.6 at 4.5 eV, 3.8 at 5.3 eV and 4.9 at 6.2 eV.", "Without the coupling, by the same functional and shift, absorption would reach 1 per μm at 4.58 eV, which is 0.09 eV above its band gap of 4.49 eV; the index at 589 nm would be 1.97; the Abbe number would be 16.8; a film's efficiency would be 0.0%."]}, "run_times": {"this_property": ["r²SCAN single point, 2 runs (10 atoms): 10 s (3×3×3 k-mesh) and 23 s (5×5×5 k-mesh) on 4 vCPUs (Intel Xeon).", "r²SCAN single point with band energies, 3 runs (10 atoms, 3×3×3 k-mesh): from 16 s (bands at 30 k-points) to 33 s (bands at 52 k-points) on 4 vCPUs (Intel Xeon), summing to 69 s.", "HSE06 single point with band energies (10 atoms, 16 k-points, bands at 6 k-points): 26 s on 16 vCPUs (Intel Xeon).", "r²SCAN+SOC single point with band energies (10 atoms, 3×3×3 k-mesh, with a search for the band edges over many further k-points): 17 s on 16 vCPUs (Intel Xeon).", "r²SCAN+SOC single point with independent-particle optics (10 atoms, 4×4×4 k-mesh, 12×12×12 k-mesh for the optics, 198 bands): 3.4 min on 16 vCPUs (AMD EPYC).", "r²SCAN single point with independent-particle optics (10 atoms, 4×4×4 k-mesh, 12×12×12 k-mesh for the optics, 99 bands): 70 s on 16 vCPUs (Intel Xeon).", "r²SCAN single point with independent-particle optics (10 atoms, 4×4×4 k-mesh, 99 bands, k·p interpolation between the k-points): 48 s on 4 vCPUs (Intel Xeon).", "Together these used 94 vCPU-minutes."]}}